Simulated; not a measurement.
{"material": "amorphous SiO₂/largely crystalline HfO₂ with an oxide layer of 50% Dy and 50% Pa", "family": "dipole layers between amorphous silica and largely crystalline hafnia", "design": {"dopant": "Dy", "codopant": "Pa", "share": 50}, "added_cations_1e14_per_cm2": {"Dy": 3.63, "Pa": 3.63}, "method": "Learned potentials made this structure. NEP89 quenched the two films, and PET-MAD relaxed them, and then, with every mass set to 25 u, melted the middle of the stack at 5000 K, held it at 3200 K for 4.5 ps, cooled it to 1400 K in 9 ps and then to 100 K, and relaxed it. r²SCAN in our DFT code at 500 eV (PAW, Γ point, dipole correction) then relaxed it for up to 12 steps, towards 0.12 eV/Å. Atoms tagged 0 stayed where the potentials put them, and those tagged 2 moved as one body. The undoped stacks' and crystalline oxides' values were calculated beforehand in our DFT code, with the same PAW files. A threshold shift is the vacuum step of a blank, which is the same stack with a layer of HfO₂, less this stack's. The learned potential is poor for open 4f shells, so it melted Y in place of Dy, and only the DFT relaxation tells the two apart. There Dy is trivalent, with its 4f electrons held in the core, so their levels are left out of the gap.", "check_against_measurements": "This method missed its check: for six elements, differences between mean shifts were 0.32 V off, where 0.25 was allowed and predicting no change gives 0.44. That supports a large change's direction, and not its size. The other quantities are unchecked. Measured with Dy alone, in other stacks: about −0.25 V from a 1 nm cap, of which an unknown share reached the interface (Van Elshocht et al., Journal of Vacuum Science and Technology B 27, 209, 2009). No measured shift was compared for Pa.", "limits": "There is no silicon channel, gate metal or fixed charge, and the layer was put at the interface by hand. The potentials have no explicit long-range electrostatics. PET-MAD's energies favour large dipoles more than r²SCAN's do, so it probably exaggerates differences between layers. The slab's free faces can set its gap. The melt's height is fixed by an assumed volume for each oxide, which the added thickness mostly repeats.", "note": "This is one small glass. Its step scatters from glass to glass by 0.6 to 1.2 V, depending on the layer, so only the mean of many is a prediction. A state's shares are as our DFT code divides it among the atoms, and another division would give other shares.", "caution": "Some of these results are doubtful; see the notes after them.", "zero_of_the_shifts": "The blank only adds HfO₂ to HfO₂, which should shift nothing, yet its vacuum step lies 0.26 ± 0.05 V from that of the stack with no layer, for an unknown cause. So the zero of these shifts is unsure by about that much, and those from the blank were mostly more negative than the measured ones. This layer's mean shift is negative from the blank and positive from the stack with no layer, so the calculation doesn't show which way it moves a threshold.", "threshold_shift_of_all_cells_V": {"mean": -0.192, "standard_error": 0.068, "cells": 128, "mean_from_the_stack_with_no_layer": 0.073}, "r2SCAN": {"vacuum_step_hafnia_less_silica_eV": -1.692, "slab_gap_eV": 2.187, "highest_filled_state_shares": {"Si": 0.02, "O": 0.95, "Hf": 0.0, "Dy": 0.02, "Pa": 0.0}, "lowest_empty_state_shares": {"Si": 0.0, "O": 0.12, "Hf": 0.01, "Dy": 0.0, "Pa": 0.87}, "threshold_shift_V": -0.173, "largest_force_left_eV_per_angstrom": 0.066, "dopants": {"Dy": {"effective_coordination_number": 4.79, "oxygen_bond_angstrom": 2.222, "share_of_its_oxygens_on_Si": 0.59, "share_of_its_oxygens_on_Hf": 0.35}, "Pa": {"effective_coordination_number": 5.59, "oxygen_bond_angstrom": 2.191, "share_of_its_oxygens_on_Si": 0.33, "share_of_its_oxygens_on_Hf": 0.52}}, "Si_O_Si_bridges": 41, "oxygens_on_one_Si": 14, "O_O_bonds": 0}, "structure_from_the_learned_potentials": {"cell_angstrom": [10.5, 10.5, 29.0], "elements": "Si O O O O Si O Si O O O O O O O O Si O O O O Si Si O Si Si Si Si O O O O O O O O O Si O O O Si Si O O O Si O Si Si Si Si O O Si O O O O O O O Si Si O O Si Si O Si O O O O O O O Hf O O O O O O Hf Hf Hf Hf Hf Hf Hf O O Hf Hf Hf Hf Hf Hf Hf Hf Hf Hf O O O O O Hf O O O Hf O O Hf O O O O O O O O O O O O O Hf O O Hf O O O O O Hf O O O O O O Dy O O O Pa O Dy O O Dy O Pa Dy O Pa O O O O Pa O O O", "tags": "000001100110010111111111100010001000000110111110011101001001010011111110221112121112121112222121111112212212211121221112221222122211222211122112111111111111111111111111", "positions_angstrom": [[9.438, 1.567, 7.136], [3.667, 6.087, 7.295], [10.252, 8.343, 5.515], [7.912, 2.169, 7.289], [0.241, 3.894, 8.417], [1.111, 7.318, 10.918], [2.031, 1.794, 16.503], [0.986, 3.529, 7.044], [6.335, 0.138, 7.05], [6.627, 5.854, 11.615], [4.279, 10.174, 10.642], [3.45, 8.221, 8.819], [4.907, 9.695, 5.158], [1.599, 2.38, 10.06], [9.073, 8.654, 8.015], [2.972, 4.58, 11.201], [2.245, 0.194, 16.291], [6.176, 1.1, 11.604], [1.244, 6.132, 9.801], [3.734, 8.997, 13.183], [2.465, 8.211, 11.115], [6.277, 6.966, 10.498], [7.276, 1.186, 12.779], [4.586, 5.755, 13.899], [10.461, 5.14, 9.449], [6.342, 1.71, 7.406], [2.511, 9.424, 8.228], [1.383, 8.343, 5.719], [2.132, 9.887, 17.706], [2.467, 2.821, 7.166], [5.47, 8.047, 7.099], [5.261, 2.635, 6.589], [8.008, 2.606, 12.737], [9.355, 0.16, 6.355], [1.267, 4.969, 6.37], [10.402, 2.577, 6.28], [9.43, 6.233, 8.755], [3.481, 10.419, 5.57], [10.253, 1.352, 8.53], [1.728, 10.311, 9.317], [5.424, 6.484, 9.217], [2.72, 5.62, 6.049], [4.026, 8.827, 14.793], [9.894, 4.51, 10.794], [5.756, 1.56, 8.994], [5.248, 7.902, 11.44], [2.64, 3.019, 11.166], [7.583, 8.795, 5.77], [6.082, 9.27, 6.235], [5.088, 1.133, 10.453], [3.89, 8.873, 11.555], [9.09, 7.7, 9.317], [2.229, 6.995, 5.285], [1.824, 2.862, 12.594], [9.071, 9.065, 6.426], [2.196, 9.582, 5.0], [0.014, 0.738, 11.19], [1.453, 8.596, 7.325], [3.56, 4.339, 5.382], [7.604, 7.757, 10.0], [3.37, 10.364, 7.211], [10.266, 8.144, 10.384], [4.518, 7.212, 8.108], [3.714, 2.834, 6.069], [8.281, 10.437, 12.303], [0.876, 6.64, 12.394], [9.87, 10.438, 12.48], [9.942, 0.122, 15.261], [5.617, 5.915, 19.919], [0.767, 1.046, 9.752], [3.998, 2.218, 10.87], [3.457, 1.497, 5.139], [0.319, 9.818, 21.973], [3.823, 2.044, 22.182], [0.26, 1.455, 18.581], [8.86, 0.706, 19.866], [7.322, 8.684, 18.229], [7.322, 0.572, 23.562], [5.582, 3.426, 20.401], [7.318, 9.818, 21.975], [1.044, 3.914, 18.077], [7.644, 6.063, 18.233], [2.072, 6.019, 20.047], [5.57, 6.978, 23.993], [7.448, 4.778, 19.929], [3.821, 0.57, 23.561], [5.5, 2.226, 18.779], [7.222, 10.036, 19.847], [7.436, 4.856, 16.558], [2.07, 8.409, 22.458], [9.071, 3.162, 22.478], [9.069, 4.536, 23.947], [2.072, 1.722, 23.997], [9.073, 7.476, 18.834], [5.57, 8.408, 22.458], [0.268, 10.309, 19.844], [8.839, 2.099, 18.217], [2.166, 2.233, 18.637], [5.646, 7.395, 18.546], [3.763, 4.919, 19.902], [3.79, 10.082, 19.796], [7.32, 5.828, 23.572], [3.82, 5.829, 23.572], [2.07, 8.703, 20.151], [9.07, 6.977, 23.993], [5.569, 9.783, 23.925], [5.575, 0.707, 20.164], [2.068, 4.536, 23.946], [5.571, 3.16, 22.478], [0.056, 9.08, 12.948], [0.953, 10.121, 15.501], [3.609, 10.241, 15.524], [0.32, 5.828, 23.571], [0.099, 4.553, 14.04], [3.818, 4.568, 21.993], [0.321, 0.572, 23.561], [9.117, 3.44, 20.038], [0.528, 7.116, 15.664], [5.649, 8.619, 20.327], [0.319, 4.57, 21.991], [5.57, 4.537, 23.946], [7.321, 4.57, 21.992], [2.114, 3.462, 20.35], [0.32, 2.047, 22.182], [9.073, 9.781, 23.926], [2.069, 6.978, 23.991], [3.925, 3.613, 18.342], [3.82, 7.292, 22.176], [0.319, 7.291, 22.174], [9.07, 8.407, 22.458], [8.943, 8.712, 20.39], [7.106, 3.502, 18.349], [2.072, 3.161, 22.478], [9.071, 1.72, 24.0], [7.32, 7.291, 22.175], [7.322, 2.046, 22.183], [3.911, 1.082, 18.344], [10.455, 8.928, 18.373], [0.43, 4.871, 19.783], [5.573, 1.721, 24.0], [2.071, 9.783, 23.926], [2.512, 4.464, 15.364], [5.777, 3.956, 16.004], [3.816, 9.817, 21.973], [10.084, 0.961, 13.819], [2.24, 5.034, 13.144], [5.672, 8.629, 14.875], [7.984, 5.932, 14.943], [9.259, 1.104, 16.361], [9.932, 7.293, 14.116], [9.077, 3.719, 16.837], [0.575, 3.512, 15.915], [8.136, 7.646, 12.985], [8.94, 9.326, 15.23], [7.016, 10.197, 15.937], [9.139, 5.994, 20.24], [1.956, 7.758, 18.12], [9.999, 3.183, 12.408], [0.239, 6.413, 18.288], [4.143, 5.372, 16.105], [4.185, 8.728, 18.295], [3.3, 7.587, 15.58], [2.101, 0.748, 20.136], [3.726, 6.269, 18.178], [6.392, 6.761, 13.558], [6.734, 0.829, 14.263], [5.838, 6.522, 16.606], [7.026, 0.946, 17.988]]}, "structure_after_r2SCAN": {"cell_angstrom": [10.5, 10.5, 29.0], "elements": "Si O O O O Si O Si O O O O O O O O Si O O O O Si Si O Si Si Si Si O O O O O O O O O Si O O O Si Si O O O Si O Si Si Si Si O O Si O O O O O O O Si Si O O Si Si O Si O O O O O O O Hf O O O O O O Hf Hf Hf Hf Hf Hf Hf O O Hf Hf Hf Hf Hf Hf Hf Hf Hf Hf O O O O O Hf O O O Hf O O Hf O O O O O O O O O O O O O Hf O O Hf O O O O O Hf O O O O O O Dy O O O Pa O Dy O O Dy O Pa Dy O Pa O O O O Pa O O O", "tags": "000001100110010111111111100010001000000110111110011101001001010011111110221112121112121112222121111112212212211121221112221222122211222211122112111111111111111111111111", "positions_angstrom": [[9.438, 1.567, 7.136], [3.667, 6.087, 7.295], [10.252, 8.343, 5.515], [7.912, 2.169, 7.289], [0.241, 3.894, 8.417], [1.217, 7.35, 10.801], [2.355, 1.847, 16.23], [0.986, 3.529, 7.044], [6.335, 0.138, 7.05], [6.705, 5.835, 11.538], [4.403, 10.159, 10.621], [3.45, 8.221, 8.819], [4.907, 9.695, 5.158], [1.7, 2.41, 10.006], [9.073, 8.654, 8.015], [3.129, 4.589, 11.045], [2.549, 0.247, 16.119], [6.327, 1.096, 11.554], [1.323, 6.171, 9.673], [3.855, 8.954, 13.145], [2.571, 8.226, 11.073], [6.341, 6.955, 10.441], [7.45, 1.182, 12.705], [4.714, 5.783, 13.825], [10.515, 5.18, 9.402], [6.342, 1.71, 7.406], [2.511, 9.424, 8.228], [1.383, 8.343, 5.719], [2.444, 10.052, 17.595], [2.467, 2.821, 7.166], [5.47, 8.047, 7.099], [5.261, 2.635, 6.589], [8.217, 2.582, 12.665], [9.355, 0.16, 6.355], [1.267, 4.969, 6.37], [10.402, 2.577, 6.28], [9.43, 6.233, 8.755], [3.481, 10.419, 5.57], [10.253, 1.352, 8.53], [1.762, 10.322, 9.322], [5.453, 6.481, 9.192], [2.72, 5.62, 6.049], [4.235, 8.841, 14.734], [9.99, 4.604, 10.785], [5.79, 1.581, 8.986], [5.343, 7.882, 11.415], [2.769, 3.035, 11.095], [7.583, 8.795, 5.77], [6.082, 9.27, 6.235], [5.195, 1.123, 10.446], [4.0, 8.865, 11.517], [9.129, 7.709, 9.3], [2.229, 6.995, 5.285], [1.992, 2.948, 12.549], [9.071, 9.065, 6.426], [2.196, 9.582, 5.0], [0.121, 0.819, 11.159], [1.453, 8.596, 7.325], [3.56, 4.339, 5.382], [7.654, 7.779, 9.986], [3.37, 10.364, 7.211], [10.35, 8.158, 10.314], [4.518, 7.212, 8.108], [3.714, 2.834, 6.069], [8.442, 10.432, 12.233], [1.033, 6.639, 12.259], [10.029, 10.431, 12.408], [10.238, 0.01, 15.148], [5.987, 5.951, 19.561], [0.833, 1.09, 9.706], [4.097, 2.172, 10.925], [3.457, 1.497, 5.139], [0.669, 9.863, 21.635], [4.174, 2.089, 21.843], [0.61, 1.498, 18.304], [9.222, 0.686, 19.562], [7.636, 8.676, 17.867], [7.672, 0.617, 23.224], [5.885, 3.48, 20.073], [7.668, 9.863, 21.636], [1.366, 3.947, 17.77], [8.042, 6.045, 17.867], [2.421, 6.089, 19.705], [5.92, 7.024, 23.654], [7.814, 4.83, 19.607], [4.172, 0.615, 23.222], [5.85, 2.238, 18.498], [7.553, 10.042, 19.524], [7.773, 4.754, 16.273], [2.42, 8.454, 22.119], [9.421, 3.207, 22.139], [9.419, 4.581, 23.608], [2.422, 1.767, 23.659], [9.416, 7.494, 18.478], [5.921, 8.454, 22.119], [0.678, 10.307, 19.491], [9.17, 2.079, 17.989], [2.483, 2.276, 18.365], [5.948, 7.415, 18.189], [4.11, 4.978, 19.589], [4.091, 10.132, 19.469], [7.67, 5.874, 23.234], [4.17, 5.874, 23.233], [2.391, 8.754, 19.818], [9.42, 7.023, 23.654], [5.919, 9.828, 23.586], [5.904, 0.73, 19.875], [2.418, 4.581, 23.608], [5.922, 3.206, 22.14], [0.212, 9.056, 12.815], [1.275, 10.089, 15.368], [3.917, 10.314, 15.372], [0.67, 5.873, 23.232], [0.296, 4.659, 13.872], [4.169, 4.614, 21.654], [0.671, 0.617, 23.222], [9.478, 3.477, 19.747], [0.756, 7.15, 15.477], [6.003, 8.628, 19.976], [0.67, 4.615, 21.652], [5.92, 4.582, 23.608], [7.671, 4.616, 21.653], [2.486, 3.536, 20.019], [0.671, 2.092, 21.844], [9.423, 9.826, 23.587], [2.419, 7.023, 23.652], [4.28, 3.7, 17.973], [4.171, 7.337, 21.837], [0.67, 7.337, 21.836], [9.421, 8.453, 22.119], [9.272, 8.716, 20.038], [7.469, 3.499, 18.081], [2.422, 3.206, 22.139], [9.422, 1.766, 23.661], [7.67, 7.337, 21.836], [7.673, 2.092, 21.845], [4.242, 1.169, 18.061], [10.822, 8.914, 18.019], [0.773, 4.929, 19.47], [5.924, 1.766, 23.661], [2.422, 9.828, 23.587], [2.722, 4.542, 15.173], [6.117, 3.794, 15.757], [4.166, 9.862, 21.634], [10.303, 0.918, 13.754], [2.477, 5.139, 12.987], [5.867, 8.592, 14.784], [8.253, 5.863, 14.681], [9.509, 0.939, 16.251], [10.105, 7.2, 13.943], [9.402, 3.623, 16.513], [0.874, 3.47, 15.63], [8.222, 7.672, 12.925], [9.242, 9.212, 15.098], [7.332, 10.142, 15.799], [9.472, 6.039, 19.924], [2.294, 7.764, 17.752], [10.187, 3.208, 12.299], [0.589, 6.426, 18.001], [4.458, 5.096, 15.978], [4.494, 8.759, 17.984], [3.45, 7.708, 15.62], [2.449, 0.831, 19.896], [4.059, 6.297, 17.874], [6.552, 6.739, 13.465], [6.923, 0.833, 14.189], [6.13, 6.338, 16.307], [7.333, 0.932, 17.753]]}, "notes_on_the_results": {"known_limit": "Where our DFT code holds a lanthanide's 4f shell in the core, it uses pslibrary's PAW files with an added f projector. That projector was set by agreement with VASP, so a repeat in VASP isn't wholly independent. "}, "run_times": ["melt and quench of 2 cells with the learned potential PET-MAD, 64 runs (168 atoms): 2,068 to 5,717 s each on 4 vCPUs (AMD EPYC, Intel Xeon).", "r²SCAN relaxation in our DFT code, 128 runs (168 atoms): 324 to 1,745 s each on 16 vCPUs (AMD EPYC, Intel Xeon).", "HSE06 single point in our DFT code, 4 runs (168 atoms): 558 to 1,203 s each on 16 vCPUs (AMD EPYC, Intel Xeon)."]}